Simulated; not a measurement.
{"formula": "RbCdBr3", "space_group": "Pnma", "property": "Seebeck coefficient against doping and temperature", "of": {"carriers": "holes"}, "method": {"name": "Boltzmann equation at a constant relaxation time, on r²SCAN's bands with spin–orbit coupling and without rVV10", "program": "The DFT code and BoltzTraP2 26.3.1", "known_error": "In our only tests with gaps over 1 eV in r²SCAN, on three oxides and TiCoSb, whose gaps reach 2.2 eV, it fell short of all 14 measured coefficients, typically by a third. Our checks add no k-points between the lines that a note describes, so a value can occasionally be off by several times what they show, above all where many bands cross near an edge, as in a supercell."}, "notes": ["Each mass is that of one parabolic band with as many holes and the same conductivity or Seebeck coefficient.", "The values without an axis are for grains of all orientations side by side.", "While one sign of carrier conducts, the coefficient depends on how the relaxation time changes with energy, and not on its length. The second set of values has scattering in proportion to the density of states, which in doped crystals missed measurements by more, nearly always falling short, and sometimes had the wrong sign.", "Doping only moves the Fermi level in the static crystal's bands, which is crude at 10²¹ per cm³. Phonon drag and polarons are left out, and whether the crystal can be so doped or so heated isn't calculated.", "The remaining notes are on the crystal's structure and ground state.", "The gap of a halide in r²SCAN+rVV10 is typically 25 to 35% too narrow, by our tests."], "caution": "Some of these results are doubtful; see the notes after them.", "structure": {"cell": {"a": 9.397, "b": 4.197, "c": 15.585}, "sites": [["Rb", "4c", 0.0719, 0.25, 0.1733], ["Cd", "4c", 0.3358, 0.25, 0.9433], ["Br", "4c", 0.2133, 0.25, 0.7893], ["Br", "4c", 0.3324, 0.25, 0.5047], ["Br", "4c", 0.4722, 0.25, 0.1031]], "relaxed_in": "r²SCAN+rVV10", "starting_structure": "a calculated one from the Materials Project"}, "values": {"net_doping_per_cm3": [1e+18, 1e+19, 1e+20, 1e+21], "seebeck_coefficient_microvolt_per_K": {"300 K": [704, 506, 311, 132], "600 K": [784, 586, 388, 194], "900 K": [820, 622, 423, 226]}, "seebeck_coefficient_with_scattering_by_density_of_states_microvolt_per_K": {"300 K": [618, 420, 230, 91], "600 K": [730, 532, 336, 152], "900 K": [782, 584, 386, 193]}, "seebeck_coefficient_by_axis_microvolt_per_K": {"a": {"300 K": [694, 496, 301, 120], "600 K": [767, 569, 371, 176], "900 K": [800, 602, 403, 205]}, "b": {"300 K": [717, 519, 325, 147], "600 K": [802, 604, 406, 213], "900 K": [838, 640, 441, 244]}, "c": {"300 K": [704, 506, 314, 135], "600 K": [null, null, null, null], "900 K": [null, null, null, null]}}, "conductivity_over_relaxation_time_1e18_per_ohm_m_s": {"300 K": [0.0077, 0.077, 0.74, 6.1], "600 K": [0.0053, 0.053, 0.52, 4.7], "900 K": [0.0041, 0.041, 0.41, 3.8]}, "conductivity_over_relaxation_time_by_axis_1e18_per_ohm_m_s": {"a": {"300 K": [0.013, 0.13, 1.2, 9.5], "600 K": [0.0078, 0.078, 0.77, 6.7], "900 K": [0.0056, 0.056, 0.55, 5.0]}, "b": {"300 K": [0.0087, 0.086, 0.84, 7.4], "600 K": [0.0068, 0.068, 0.67, 6.4], "900 K": [0.0057, 0.057, 0.57, 5.5]}, "c": {"300 K": [0.0017, 0.017, 0.17, 1.4], "600 K": [null, null, null, null], "900 K": [null, null, null, null]}}, "fermi_level_below_the_valence_band_top_eV": {"300 K": [-0.15, -0.09, -0.03, 0.05], "600 K": [-0.36, -0.24, -0.12, 0.01], "900 K": [-0.59, -0.41, -0.23, -0.04]}, "conductivity_mass_in_electron_masses": {"300 K": [3.7, 3.7, 3.8, 4.6], "600 K": [5.3, 5.3, 5.4, 5.9], "900 K": [6.9, 6.9, 6.9, 7.4]}, "seebeck_mass_in_electron_masses": {"300 K": [5.1, 5.1, 5.2, 5.1], "600 K": [4.7, 4.7, 4.7, 4.6], "900 K": [4.2, 4.2, 4.2, 4.0]}, "highest_power_factor_over_relaxation_time_1e10_W_per_m_K2_s": {"300 K": 11, "600 K": 18, "900 K": 19}, "doping_at_that_power_factor_per_cm3": {"300 K": 6e+20, "600 K": 1e+21, "900 K": 1e+21}, "seebeck_coefficient_at_that_power_factor_microvolt_per_K": {"300 K": 172, "600 K": 194, "900 K": 226}, "gap_of_these_bands_eV": 3.45}, "ground_state": {"method": "r²SCAN+rVV10", "program": "dft", "energy_above_hull_meV_per_atom": 0, "magnetic_order": "none"}, "notes_on_the_results": {"notes": ["The bands have a gap of 3.45 eV, against a gap of 3.52 eV without spin–orbit coupling.", "The sums count the calculated bands' states within 1.2 eV of the band edges, with BoltzTraP2's limit on the Fermi function's argument (fd._FD_XMAX) set to 60. For the second set, our script finds the mean squared velocity at each energy in bins of 0.005 meV, on up to eight randomly shifted k-meshes.", "BoltzTraP2 interpolated the bands from 414 k-points that symmetry leaves distinct, and misses further points near the edges by about 1 meV. The crystal's lattice planes lie up to 15.6 Å apart, so each k-point near a band edge was put on a line of 16 across the zone, at right angles to those planes. As a check, the sums were repeated with lines of half as many, and with a Fourier series that is smoother from one line to the next, each time with other random shifts. That changes the given tables of Seebeck coefficients and conductivities by 5% or less, with a coefficient's size taken as at least 86 μV/K and at most 500. Any that it changes by over 5%, or doesn't give, is null, as is an axis's coefficient wherever its conductivity is. So is any mass or power factor that rests on one, or itself changes by over 10%, or whose best doping isn't settled.", "The highest power factor is sought among the dopings of 10¹⁷ to 10²¹ per cm³ that give the coefficient the carriers' own sign, and leave the Fermi level within 0.5 eV of the gap. At 600 and 900 K it is still rising at one of those limits.", "The remaining notes are on the crystal's structure and ground state.", "Learned potentials relaxed some other structures of this formula and put them higher, and DFT didn't calculate them, so one may still be lower."]}, "run_times": {"this_property": ["r²SCAN single point, 2 runs (20 atoms): 15 s (16 k-points) and 31 s (72 k-points) on 4 vCPUs (AMD EPYC).", "r²SCAN single point with band energies (20 atoms, 16 k-points, bands at 46 k-points): 13 s on 16 vCPUs (AMD EPYC).", "r²SCAN single point with band energies (20 atoms, 16 k-points, bands at 11 k-points): 23 s on 4 vCPUs (AMD EPYC).", "r²SCAN+SOC single point with band energies, 3 runs (20 atoms, 16 k-points): from 22 s (bands at 22 k-points) to 56 s (bands at 80 k-points) on 16 vCPUs, summing to 2.1 min.", "r²SCAN+SOC single point with band energies, 2 runs (20 atoms, 16 k-points, bands at 159 k-points): 5.0 to 5.8 min each on 16 vCPUs (Intel Xeon).", "BoltzTraP2, band interpolation and Boltzmann transport, 3 runs (20 atoms, 26 bands): from 21 s to 30 s (both of those: 414 irreducible k-points) on 4 vCPUs (AMD EPYC), summing to 77 s.", "Together these used 3.7 vCPU-hours."]}}